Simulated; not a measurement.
{"formula": "Ag2BeSnSe4", "space_group": "I-42m", "property": "point defect", "of": {"defect": "Se vacancy"}, "method": {"name": "r²SCAN+rVV10 supercell at one k-point, searched from several starting structures in PBEsol, corrected for its size, and set against HSE06's band edges", "program": "VASP 6.6.1, with our DFT code for the band edges and the permittivity, and pydefect 0.10.1 for the correction", "known_error": "Seven anion vacancies' levels were 0.6 eV from measured ones on average; formation energies were 0.5 eV off for Schottky and Frenkel pairs, nearly all in halides, and a like calculation of neutral oxygen vacancies was 0.8 eV off."}, "notes": ["The remaining notes are on the crystal's structure and ground state.", "The ground state's two gaps alone don't show whether spin–orbit coupling has inverted the bands.", "r²SCAN+rVV10 puts Cu's and Ag's filled d levels too high, so such a compound's gap is typically 0.6 to 1.1 eV too narrow, and can close."], "caution": "Some of these results are doubtful; see the notes after them.", "values": {"host_band_gap_eV": 0.72, "stable_charges": [0], "further_charges_may_be_stable": true, "transition_levels": [], "formation_energy_with_fermi_level_at_valence_band_top_eV": {"0": 0.97}, "formation_energy_with_fermi_level_in_mid_gap_eV": 0.97, "growth_for_these_energies": {"favours_the_defect": "most", "chemical_potentials_from_elements_at_0_K_eV": {"Se": -0.19}, "in_equilibrium_with": ["the phases into which the crystal would decompose, in its place", "solid SnSe₂ from the Materials Project", "solid Ag₈SnSe₆ from the Materials Project", "solid AgSnSe₂ from the Materials Project"]}, "opposite_growth": {"chemical_potentials_from_elements_at_0_K_eV": {"Se": -0.05}, "in_equilibrium_with": ["the phases into which the crystal would decompose, in its place", "solid SnSe₂ from the Materials Project", "solid Ag₈SnSe₆ from the Materials Project", "solid AgSe₂ (structure by analogy)"], "adds_to_formation_energy_eV": 0.14}}, "structure": {"cell": {"a": 5.52, "c": 12.643}, "sites": [["Ag", "4d", 0, 0.5, 0.25], ["Be", "2a", 0, 0, 0], ["Sn", "2b", 0, 0, 0.5], ["Se", "8i", 0.2254, 0.2254, 0.1116]], "relaxed_in": "r²SCAN+rVV10", "starting_structure": "a calculated one, made by putting other elements into a structure from the Materials Project or the Crystallography Open Database and relaxing it with the learned potential PET-OMat"}, "ground_state": {"method": "r²SCAN+rVV10", "program": "our DFT code", "energy_above_hull_meV_per_atom": 54, "magnetic_order": "none"}, "notes_on_the_results": {"notes": ["Charges from +2 to 0 were calculated, in a supercell of 48 atoms whose images lie 10.8 Å apart. There, at one mean-value k-point, away from Γ, VASP relaxed six defect structures with PBEsol, and then, with r²SCAN+rVV10, the best at each charge that the defect held. A relaxation stops, often at its first step in the second functional, once it is predicted to gain under 4 meV more in the first or 8 meV in the second, and that gain is counted. One that runs out of steps may have up to 50 meV left. The size correction (after Kumagai and Oba) uses a static permittivity of 9.5 to 12.0 by axis, from our DFT code's perturbation theory with r²SCAN. That functional gives this crystal a direct gap of only 0.19 eV, so the permittivity is a rough one, from a coarse k-mesh that avoids the points of high symmetry.", "Aligned by the mean electrostatic potential, HSE06's valence-band top lies 0.35 eV below r²SCAN+rVV10's, and its conduction-band bottom 0.22 eV above r²SCAN+rVV10's, whose gap is 0.15 eV with the supercell's settings. These values leave out spin–orbit coupling, which narrows the ground state's gap by 0.06 eV. Unless it is said below, a deep level stays put while those edges move, so its depth changes by that edge's shift.", "The defect is neutral at every Fermi level, with no level in the gap.", "At a charge of 0, its nearest Be (at first 2.26 Å away) moves about 0.65 Å outwards, its nearest Sn (at first 2.57 Å away) moves about 0.45 Å inwards, and its 2 nearest Ag (at first 2.63 Å away) move about 0.65 Å inwards.", "These energies put the crystal 54 meV per atom above its competing phases of other formulas, so it is taken as level with them, which narrows the chemical potentials' range or fixes them.", "No run was made at a negative charge, since the search stops where PBEsol shows no level of the defect's own for more electrons, so such a state isn't ruled out.", "No growth is in equilibrium with so unstable a crystal. Its own atoms' chemical potentials are on average 0.05 eV higher than those that are used, and one element's may be many times that, which would shift the formation energies, but not the levels."]}, "run_times": {"this_property": ["Our DFT code, r²SCAN single point, 2 runs (8 atoms): 7 s (75 k-points) and 14 s (200 k-points) on 4 vCPUs (AMD EPYC).", "Our DFT code, r²SCAN single point with band energies, 3 runs (8 atoms, 147 k-points): from 9 s (bands at 3 k-points) to 18 s (bands at 70 k-points) on 4 vCPUs (AMD EPYC), summing to 37 s.", "Our DFT code, HSE06 single point with band energies, 2 runs (8 atoms, 75 k-points): 51 s (bands at 1 k-point) and 80 s (bands at 3 k-points) on 16 vCPUs (AMD EPYC).", "Our DFT code, HSE06 single point (8 atoms, 75 k-points): 19 s on 16 vCPUs (AMD EPYC).", "Our DFT code, r²SCAN single point with band energies (8 atoms, 147 k-points, bands at 4 k-points): 10 s on 4 vCPUs (Intel Xeon 6975P-C).", "Our DFT code, r²SCAN DFPT permittivity and Born charges with their ground state (8 atoms, 75 k-points): 32 min on 4 vCPUs (Intel Xeon Platinum 8124M).", "Our DFT code, r²SCAN DFPT Γ-point phonons with their ground state (8 atoms, 75 k-points): 54 min on 4 vCPUs (Intel Xeon 6975P-C).", "pydefect, finite-size charge corrections, 3 runs: 2 to 3 s each on 4 vCPUs (AMD EPYC), summing to 8 s.", "Its runs, timed or not, include those on the perfect crystal, and any on an element, but not those behind its hull of competing phases."]}}